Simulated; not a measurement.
{"formula": "TaRu2Te6", "space_group": "C2/m", "property": "a calculation that gave no result", "of": {"calculation": "magnetocrystalline anisotropy", "settings": {"functional": "r2SCAN", "self-consistent": false}}, "method": {"name": "magnetocrystalline anisotropy, for the crystal as relaxed in r²SCAN+rVV10", "program": "dft"}, "caution": "The crystal's structure or ground state is in some doubt; see the notes after the results.", "structure": {"cell": {"a": 14.239, "b": 3.756, "c": 10.38, "beta": 122.48}, "sites": [["Ru", "4i", 0.3598, 0, 0.7076], ["Ta", "2a", 0, 0, 0], ["Te", "4i", 0.0013, 0, 0.2689], ["Te", "4i", 0.3001, 0, 0.4106], ["Te", "4i", 0.3305, 0, 0.9314]], "relaxed_in": "r²SCAN+rVV10", "starting_structure": "a calculated one from the Open Quantum Materials Database"}, "ground_state": {"method": "r²SCAN+rVV10", "program": "dft", "energy_above_hull_meV_per_atom": 125, "magnetic_order": "ferromagnetic", "kind_of_order_is_decided_in_this_method": false}, "notes_on_the_results": {"notes": ["The anisotropy is not settled, since the spins' response to spin–orbit coupling could not be solved.", "The remaining notes are on the crystal's structure and ground state.", "The magnetic order is undecided, since the lowest states are too close to rank with confidence. DFT often gives a metal weak moments that the real one lacks, so this one's may not be real."]}, "run_times": {"this_calculation": ["r²SCAN single point with force-theorem magnetic anisotropy, stopped by an error (9 atoms, 180 k-points, spin-polarised): 2.2 min on 16 vCPUs (Intel Xeon)."]}}